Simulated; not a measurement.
{"step": "SiH3CH3* → CH3* + SiH3*", "covered_by": "Cl*, 10 in the cell, or 8.0 a nm²", "face": "tetragonal WSi₂(112)", "about": "Part of a network of reactions for the thermal atomic layer deposition of WSi2 on itself. The slab was cut from the crystal at rev-vdW-DF2's lattice (a = 3.226, c = 7.858 Å), and is 8.4 Å thick, with its lowest 57% of atoms held and Si outermost. In rev-vdW-DF2 it had the lowest surface energy of 19 endings of 9 low-index faces that aren't polar, each in its smallest cell, at chemical potentials midway between those of the film's equilibria with its two neighbouring solids. In rev-vdW-DF2's tests of this slab with Cl, CO and an adatom, a finer k-mesh than the energies' moved an energy of adsorption by up to 0.005 eV (0.3%), a wider cell (where the site was the same) by 0.04 eV (2.4%), and more held layers by 0.09 eV (5.5%), where the percentages are of those energies' mean size. Its outer atoms shift off their symmetric places, in patterns that lie within 0.02 eV a cell of one another. The film is taken to be this form of the crystal, though it may grow in another, or be amorphous.", "method": "Plane-wave PAW DFT in our DFT code. rev-vdW-DF2 made the structures and vibrations, from starts that learned potentials proposed, and r²SCAN+rVV10, optB88-vdW and RPBE are single points on those structures. optB88-vdW is close kin to rev-vdW-DF2, so their agreement shows little. RPBE has no dispersion, so it binds large fragments too weakly, to the slab and to each other. A star marks what is adsorbed. Energies are electronic, with no zero-point energy unless they say so. PET-MAD ran with D3 dispersion. The slab is W24Si60, with its lowest 48 atoms held, in a cell of 1.24 nm² by 27.5 Å, with a dipole correction. Its k-mesh is 2×2 shifted for structures and 3×3 for energies, which are extrapolated from a Gaussian smearing of 0.2 eV. Each energy had a search for lower electronic states. rev-vdW-DF2's also tested for a magnet, and the other methods have spin only where it found one. In a bond or a structure the slab's atoms are marked (s) and the layer's (l), and z is from the slab's highest atom under the layer alone. Atoms count as bonded within 1.22 times the sum of their covalent radii plus 0.1 Å, and hollows of different stacking aren't told apart. Wavenumbers are with the slab held still, so by the reduced mass the stretch of a bond to one of its atoms is too low, by up to about half where that atom is much the lighter. The layer is held still too, so the stretch of a heavy atom's bond to one of its light atoms can be several times too low. The layer's copies are spectators, and whatever the equation names is added to them. Every structure has that same count, which stay whole on the slab but are arranged anew, and its energy is taken against the layer alone, as its own search arranged it, which needn't be the lowest way. What is added can squeeze the spectators into the rest of a small cell, which can cost more than on a wide face at this coverage. Only a metal atom that is added, bare or in a complex, may bond to spectators, and not if one of its ligands is their like. Any other bond to one counts as another species, and so as another step. Whether such a layer would form, or last at a process's temperature, isn't tested here. Each reactant and product is at its lowest found, in a cell of its own with the whole layer. But SiH3CH3* was sought by landing the free molecule, so a lower form may lie behind a barrier. A path may pass through such a form, and the values still count from the given one.", "the_layer_alone_in_rev-vdW-DF2": {"copies_by_their_bonds": {"Cl to 1 Si": 9, "Cl to 1 Si and 1 W": 1}, "it_rebuilds_the_face": "It moves atoms of the slab by up to about 1.8 Å."}, "search": "The learned potential PET-MAD began 18 scans and 40 guesses with the bonds half made, tried tops in 112 further arrangements of the spectators, and refined the lowest. DFT tried 2 of its lowest paths, and a lower one may exist. Moves between sites, of the spectators too, are taken to be faster than the step.", "known_errors": ["Against 15 barriers of small molecules on Ru, Rh, Ir and NiAl, derived from measurements (three are those of functionals that match molecular beams, one of them RPBE), the mean absolute error was 0.41 eV (46% of the mean size) in rev-vdW-DF2, 0.50 (55%) in r²SCAN+rVV10, 0.35 (39%) in optB88-vdW and 0.16 (18%) in RPBE. On average rev-vdW-DF2 put the 7 from the gas 0.56 eV (77%) too low, the 5 splittings on the surface 0.29 eV (31%) too low and the 3 recombinations 0.28 eV (22%) too high. In rev-vdW-DF2, 29 differences between them of over 0.2 eV (0.87 on average) were 58% off, and 86% had the right sign. So rev-vdW-DF2 missed our pass mark (0.2 eV and 25%, with differences under 50% off and 85% right in sign). RPBE met it. Trends between faces are barely tested. No measured case had a halogen, a precursor or a large ligand, or was on Mo or a silicide.", "That check is of clean faces. Among spectators only two values were checked, water's binding among O on Ru and CO's barrier to burning among O on Rh (with 0.44 of a layer, against the measured 0.5), and the mean absolute error was 0.18 eV (20% of the mean size) in rev-vdW-DF2, 0.33 (37%) in r²SCAN+rVV10, 0.18 (21%) in optB88-vdW and 0.27 (30%) in RPBE. These are too few for a pass.", "A lower arrangement may exist. A fragment that is no step's reactant has seldom had such a start.", "Of 161 random states and tops on covered faces, a search twice as long from another seed found one lower by over 0.1 eV for 29 (18%), by 1.12 eV at most, and only a higher one for 25. It found one for 1 of the 2 that had none.", "In 14 random cases with no spin in the narrower cells, VASP's r²SCAN+rVV10 gave the saddles' heights over their two ends within 0.008 eV of this program's on average (1.0% of their mean size), and 0.04 eV at worst."], "outcome": "On the lowest proposed path DFT couldn't converge this step's saddle, so the barrier is only an estimate, which may be too high or too low. The top is no stationary point: DFT relaxed it with its reacting coordinates held where PET-MAD's path was highest, and with springs on any other bond within the adsorbate that was about to part. ", "top_above_the_free_molecule_eV": {"clean": {"rev-vdW-DF2": 0.9, "r²SCAN+rVV10": 0.87, "optB88-vdW": 0.95, "RPBE": 1.6}}, "top_above_the_products_eV": {"clean": {"rev-vdW-DF2": 2.41, "r²SCAN+rVV10": 2.55, "optB88-vdW": 2.49, "RPBE": 2.64}}, "in_rev-vdW-DF2": {"apart": {"CH3*": "C to 1 Si", "SiH3*": "Si to 2 Si and 1 W; H to 1 Si"}, "at_the_top": {"bonds_to_the_slab_Å": {"C1–Si(s)": [2.03], "Si5–Si(s)": [2.68]}, "own_bonds_Å": {"C1–H2": 1.09, "C1–H4": 1.1, "C1–Si5": 2.4, "Si5–H6": 1.49, "Si5–H7": 1.47, "Si5–H8": 1.48}, "bader_charge_e": -0.06, "bader_charges_e": {"C1": -0.73, "H2": 0.09, "H3": 0.08, "H4": 0.05, "Si5": 2.33, "H6": -0.63, "H7": -0.62, "H8": -0.63}, "work_function_eV": {"the_layer_alone": 5.82, "with_it": 5.33}, "wavenumbers_cm-1": "207i 90 123 176 291 334 380 408 539 604 686 768 805 888 937 1198 1375 1390 2172 2206 2266 2846 2993 3091", "to_the_nearest_spectators_Å": ["H7–Cl(l) 2.50", "H3–Cl(l) 2.63", "H4–Cl(l) 2.78"], "structure_Å": "C1 0.00 0.00 0.92; H2 -0.06 -0.91 1.52; H3 1.01 -0.02 0.45; H4 -0.03 0.91 1.53; Si5 -2.36 0.25 1.28; H6 -2.29 1.71 1.04; H7 -3.64 -0.38 0.91; H8 -1.96 -0.11 2.67; Si(s) -0.84 0.14 -0.92; Cl(l) -5.28 -2.26 1.05; Cl(l) 2.40 2.05 1.28; Cl(l) -0.34 3.67 1.41"}}, "notes": ["In rev-vdW-DF2 the reactant's state has a rearranged layer and slab, which by themselves lie 0.77 eV below those against which the top is taken. The path wasn't joined to it, so no energy or rate is taken from that state."], "doubts": ["Some of these results are doubtful; see the notes after them."], "notes_on_the_results": {"doubts": ["CH3*, with the layer, moves an atom of the slab by about 1.77 Å, so it doesn't simply lie on the face as that was cut.", "SiH3*, with the layer, moves an atom of the slab by about 1.9 Å, so it doesn't simply lie on the face as that was cut.", "In rev-vdW-DF2 2 of 3 starts of SiH3* on the clean face didn't stay as they were. The lowest of those became SiH2* + H*, 0.44 eV below the given state, which may be short-lived.", "The top, with the layer, moves an atom of the slab by about 1.57 Å, so it doesn't simply lie on the face as that was cut."]}, "run_times": ["a search for a fragment's layers with the learned potential PET-MAD (102 atoms): 2,910 s on 16 vCPUs (AMD EPYC).", "anneals by molecular dynamics, and relaxations with a learned potential, and not DFT (94 atoms): 142 s on one shared H100.", "relaxations with a learned potential, and not DFT (94 atoms): 2 s on one shared H100.", "rev-vdW-DF2 relaxation of a slab in our DFT code, 5 runs (94 atoms): 66 to 380 s each on 16 vCPUs (AMD EPYC, Intel Xeon).", "rev-vdW-DF2 single point on a slab in our DFT code, with a search for lower electronic states, 4 runs (94 to 102 atoms): 36 to 576 s each on 16 vCPUs (AMD EPYC, Intel Xeon).", "a search for a fragment's poses with the learned potential PET-MAD (92 atoms): 195 s on 16 vCPUs (AMD EPYC).", "a search for a step's saddles with the learned potential PET-MAD, 2 runs (92 to 102 atoms): 1,506 to 2,576 s each on 16 vCPUs (AMD EPYC).", "a search for a fragment's poses among spectators with the learned potential PET-MAD (102 atoms): 838 s on 16 vCPUs (Intel Xeon).", "rev-vdW-DF2 search for a saddle and its ends in our DFT code, with the learned potential PET-MAD choosing the steps (102 atoms): 3,522 s on 16 vCPUs (AMD EPYC).", "r²SCAN+rVV10 single point on a slab in our DFT code, with a search for lower electronic states, 2 runs (94 to 102 atoms): 120 to 123 s each on 16 vCPUs (AMD EPYC).", "optB88-vdW single point on a slab in our DFT code, with a search for lower electronic states, 2 runs (94 to 102 atoms): 36 to 84 s each on 16 vCPUs (AMD EPYC, Intel Xeon).", "RPBE single point on a slab in our DFT code, with a search for lower electronic states, 2 runs (94 to 102 atoms): 33 to 120 s each on 16 vCPUs (AMD EPYC, Intel Xeon).", "rev-vdW-DF2 force constants of an adsorbate by finite differences in our DFT code, 2 runs (102 atoms): 445 to 787 s each on 16 vCPUs (Intel Xeon)."]}